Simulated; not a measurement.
{"formula": "SrAs2O6", "space_group": "P-31m", "property": "phonon spectrum", "method": {"name": "harmonic phonons by finite displacements in r²SCAN", "program": "The DFT code for the forces and phonopy 4.13 for the interpolation, with our own scripts for the force constants and sums", "known_error": "In our tests of r²SCAN on insulators without moments, the highest optical frequency at Γ, without any longitudinal shift, was typically 1.3% from the measured one (91 crystals) and the entropy at 298 K 1.2% (62), with nine in ten within about 6 and 4%, but one soft polar mode was 30% too low."}, "notes": ["The force constants are from frozen waves at 8 distinct wavevectors, on a superlattice that is at least 14 Å across.", "The LO–TO splitting is from Born charges and ε∞ found by perturbation theory with r²SCAN.", "The optical frequencies at Γ are without the shift of the longitudinal modes.", "The sums over the modes are given whether or not the crystal survives to each temperature, and leave out anharmonicity and thermal expansion.", "An instability between the calculated wavevectors could be missed, as could a weak one to a uniform strain.", "The Debye temperature is that of a Debye spectrum with the same mean frequency, and can lie far from the usual one, which rests on the sound waves.", "The dispersion's lines are in the reciprocal axes of the conventional cell, and run from Γ up to the wave that doubles the primitive cell. A point with * is interpolated, which is least sure for the lowest branches, and can make a real mode imaginary. At ζ = 0 the longitudinal modes have their shift for that direction.", "The remaining notes are on the crystal's structure and ground state.", "The gap in r²SCAN is typically 20 to 30% too narrow, by our tests."], "structure": {"cell": {"a": 4.871, "c": 5.461}, "sites": [["Sr", "1a", 0, 0, 0], ["As", "2d", "1/3", "2/3", 0.5], ["O", "6k", 0.3829, 0, 0.31]], "relaxed_in": "r²SCAN", "starting_structure": "a calculated one from the Materials Project"}, "values": {"has_imaginary_modes": false, "highest_frequency_cm-1": 779, "optical_frequencies_at_gamma_cm-1": [128, 128, 166, 212, 259, 259, 331, 352, 352, 360, 408, 408, 506, 506, 521, 521, 593, 593, 641, 669, 697, 746, 756, 756], "highest_longitudinal_frequency_at_gamma_cm-1": 779, "frequencies_at_zone_boundary_cm-1": {"A": [72, 72, 109, 109, 120, 207, 214, 251, 251, 330, 354, 356, 356, 408, 408, 501, 501, 531, 531, 599, 599, 643, 695, 747, 751, 751, 778], "L": [73, 98, 115, 146, 160, 184, 263, 267, 274, 302, 317, 319, 337, 438, 446, 497, 506, 574, 606, 612, 643, 652, 664, 696, 744, 744, 763], "M": [85, 87, 123, 145, 162, 175, 268, 275, 277, 301, 313, 318, 341, 432, 439, 498, 506, 576, 603, 622, 631, 634, 683, 718, 743, 750, 753]}, "dispersion_cm-1": {"(ζ, 0, 0)": {"ζ = 0": [0, 0, 0, 128, 143, 166, 212, 259, 259, 331, 352, 360, 404, 408, 408, 507, 507, 521, 592, 593, 641, 669, 697, 723, 746, 756, 756], "ζ = 1/4*": [47, 86, 121, 122, 161, 166, 201, 261, 266, 318, 338, 352, 374, 418, 426, 501, 512, 548, 591, 610, 635, 654, 696, 720, 745, 754, 754], "ζ = 1/2": [85, 87, 123, 145, 162, 175, 268, 275, 277, 301, 313, 318, 341, 432, 439, 498, 506, 576, 603, 622, 631, 634, 683, 718, 743, 750, 753]}, "(ζ, ζ, 0)": {"ζ = 0": [0, 0, 0, 128, 143, 166, 212, 259, 259, 331, 352, 360, 404, 408, 408, 507, 507, 521, 592, 593, 641, 669, 697, 723, 746, 756, 756], "ζ = 1/3*": [98, 98, 153, 153, 157, 170, 252, 258, 258, 301, 301, 364, 382, 382, 450, 471, 528, 586, 586, 620, 620, 655, 698, 698, 744, 744, 758], "ζ = 1/2": [85, 87, 123, 145, 162, 175, 268, 275, 277, 301, 313, 318, 341, 432, 439, 498, 506, 576, 603, 622, 631, 634, 683, 718, 743, 750, 753]}, "(0, 0, ζ)": {"ζ = 0": [0, 0, 0, 128, 128, 212, 216, 259, 259, 337, 352, 352, 360, 408, 408, 507, 507, 521, 521, 593, 593, 641, 697, 746, 756, 756, 779], "ζ = 1/4*": [47, 47, 81, 121, 121, 213, 213, 255, 255, 333, 354, 354, 357, 408, 408, 502, 502, 527, 527, 596, 596, 642, 696, 747, 754, 754, 779], "ζ = 1/2": [72, 72, 109, 109, 120, 207, 214, 251, 251, 330, 354, 356, 356, 408, 408, 501, 501, 531, 531, 599, 599, 643, 695, 747, 751, 751, 778]}}, "density_of_states": {"bin_width_cm-1": 40, "percent_of_modes": [0, 2, 8, 7, 5, 2, 9, 5, 7, 3, 5, 3, 5, 4, 5, 9, 3, 6, 10, 2]}, "mean_frequency_cm-1": 423, "mean_frequency_by_element_cm-1": {"Sr": 134, "As": 320, "O": 505}, "debye_temperature_of_the_mean_frequency_K": 811, "widest_gap_cm-1": 10, "branch_groups": [{"branches": 9, "range_cm-1": [0, 281], "kinetic_energy_percent": {"O": 35, "Sr": 33, "As": 32}}, {"branches": 6, "range_cm-1": [291, 462], "kinetic_energy_percent": {"O": 65, "As": 34}}, {"branches": 12, "range_cm-1": [471, 779], "kinetic_energy_percent": {"O": 91}}], "zero_point_energy_meV_per_atom": 78.6, "vibrational_free_energy_meV_per_atom": {"50 K": 78, "100 K": 77, "200 K": 70, "298 K": 56, "600 K": -19, "1000 K": -172}, "vibrational_entropy_J_per_K_mol_atoms": {"50 K": 1.0, "100 K": 3.8, "200 K": 10.3, "298 K": 16.4, "600 K": 30.6, "1000 K": 42.5}, "isochoric_heat_capacity_J_per_K_mol_atoms": {"50 K": 2.3, "100 K": 6.2, "200 K": 13.0, "298 K": 17.4, "600 K": 22.5, "1000 K": 24.0}, "isochoric_specific_heat_at_298_K_J_per_g_K": 0.47, "mean_on_site_force_constant_N_per_m": {"Sr": 110, "As": 597, "O": 276}, "rms_displacement_along_one_axis_at_298_K_Å": {"Sr": 0.082, "As": 0.061, "O": 0.077}, "rms_displacement_along_one_axis_at_0_K_Å": {"Sr": 0.04, "As": 0.033, "O": 0.052}, "rms_displacement_by_axis_at_298_K_Å": {"Sr": {"c": 0.069, "perpendicular to c": 0.088}, "As": {"c": 0.07, "perpendicular to c": 0.055}, "O": {"c": 0.082, "perpendicular to c": 0.075}}}, "ground_state": {"method": "r²SCAN", "program": "dft", "energy_above_hull_meV_per_atom": 0, "magnetic_order": "none"}, "notes_on_the_results": {"notes": ["The zone's boundary is listed only where a wave doubles the cell. The softest mode there has 61% of its kinetic energy on As and 39% on O, and moves the atoms mostly perpendicular to c."]}, "run_times": {"this_property": ["r²SCAN single point, 35 runs: from 8 s (9 atoms, 96 k-points) to 37 s (27 atoms, 32 k-points) on 4 vCPUs (AMD EPYC), summing to 11 min.", "r²SCAN single point, 19 runs (54 atoms, 16 k-points): 16 to 31 s each on 16 vCPUs (AMD EPYC), summing to 6.6 min.", "r²SCAN DFPT permittivity and Born charges with their ground state (9 atoms, 96 k-points, further k-points of its own for the field's response): 14 s on 4 vCPUs (AMD EPYC).", "phonopy, phonon spectrum and thermal properties from given force constants (9 atoms): 3 s on 4 vCPUs (AMD EPYC).", "phonopy, phonon density of states from given force constants (9 atoms): 2 s on 4 vCPUs (AMD EPYC).", "phonopy, phonon dispersion from given force constants (9 atoms): 1 s on 4 vCPUs (AMD EPYC).", "Together these used 2.5 vCPU-hours."]}}